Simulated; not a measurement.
{"material": "amorphous As₂₈Ge₈Te₄₀Se₂₄", "nominal_atomic_percent": {"As": 28.0, "Ge": 8.0, "Se": 24.0, "Te": 40.0}, "how_its_cells_were_made": "A learned potential (a NEP) cooled 6 melts of about 100 atoms (starting temperature 1200 K) at 0.7 K/ps, under 0.3 GPa, and another, PET-MAD, annealed them. VASP, in r²SCAN+rVV10 without spin, then relaxed each glass's atoms and volume at 0 K. The melts were cooled under a load, which was chosen to bring six trial glasses near their measured densities. So fast a quench leaves more disorder than a real glass has, and the composition may really crystallise or unmix.", "cells": 6, "density": {"method": "The volume that VASP's r²SCAN+rVV10 gave after the learned potential's quench.", "known_error": "It was about 4% under the measured density in 32 chalcogenide glasses and films.", "g_per_cm3": 5.01}, "thermal_conductivity": {"method": "Calculated by the harmonic theory of Allen and Feldman, in r²SCAN+rVV10 without spin, by our plane-wave PAW DFT code. That relaxed each cell's atoms again at its volume, to 0.003 eV/Å, and found its force constants by perturbation theory, at 300 eV and Γ. They were interpolated to 4×4×4 wavevectors, with the long-ranged forces of the Born charges. Those forces are left out in cell 5, where the filled and empty levels at that k-point, which may be a defect's, lie within 0.5 eV, and the levels there are smeared by 0.05 eV. A mode's diffusivity sums its couplings to the others by the heat flux, and we gave that sum's delta function a Gaussian's standard deviation of 0.32 to 0.33 meV, which is four spacings of the lower half of the modes. The modes have Bose–Einstein statistics, and the structure is frozen at every temperature. Anharmonicity, the long free paths of sound waves, any electrons' heat and a film's interfaces are left out.", "known_error": "It usually reads low, and it failed its check on changes. For about 35 chalcogenide glasses and films at room temperature, it gave a median of about 0.75 of the measured value, and 0.6 to 1.15 for eight in ten. Most bulk selenides read about 0.7, as did Ge₂Sb₂Te₅, the best-measured film, while one laboratory's films and two Te-rich glasses mostly read high. It followed the changes among bulk Ge–Ga–Se glasses, but among like tellurides it did worse than assuming none. Other temperatures are unchecked, and many such glasses soften or crystallise below 600 K.", "numerical_tests": "In tests on about ten chalcogenide cells, another k-point moved the value at 300 K by up to 4%, and the recommended 500 eV by about 1% at most. Leaving out the Born charges' forces lowered it by 2 to 6%. VASP's force constants, with our own sum, gave 7% more in one cell. Twice the atoms moved GeSe₂'s by −1 ± 3%.", "at_300_k_w_per_m_k": 0.129, "its_standard_error_over_the_cells": 0.004, "by_cell_at_300_k_w_per_m_k": {"1": 0.131, "2": 0.14, "3": 0.115, "4": 0.14, "5": 0.117, "6": 0.13}, "thermal_diffusivity_at_300_k_mm2_per_s": 0.104, "by_temperature_w_per_m_k": {"100 K": 0.121, "150 K": 0.125, "200 K": 0.127, "250 K": 0.128, "300 K": 0.129, "400 K": 0.129, "500 K": 0.13, "600 K": 0.13}}, "minimum_thermal_conductivity": {"method": "Cahill and Pohl's formula, for comparison, with the speeds of sound from Voigt's averages of VASP's r²SCAN+rVV10 elastic constants. For those a learned potential proposed how the ions follow a strain.", "known_error": "It reads high. For about 35 chalcogenides, the value at 300 K was a median 1.3 times the measured one, and 1.1 to 2.1 for eight in ten. Such cells' Young's moduli average about 14% under the measured ones, so the speeds are probably a little low.", "longitudinal_and_transverse_speeds_km_per_s": [2.18, 1.18], "at_300_k_w_per_m_k": 0.25, "at_high_temperature_w_per_m_k": 0.25}, "thermodynamics": {"method": "Our harmonic sums over the same r²SCAN+rVV10 modes of our DFT code, at constant volume.", "known_error": "They weren't checked against measurements. They leave out anharmonicity, expansion, the glass transition and the configurational entropy.", "heat_capacity_j_per_g_k": {"100 K": 0.194, "150 K": 0.223, "200 K": 0.237, "250 K": 0.244, "300 K": 0.248, "400 K": 0.252, "500 K": 0.254, "600 K": 0.255}, "vibrational_entropy_at_300_k_j_per_k_and_mole_of_atoms": 45.0, "zero_point_energy_mev_per_atom": 22.8}, "vibrations": {"method": "Our sums over the same harmonic r²SCAN+rVV10 modes and Allen–Feldman diffusivities of our DFT code, with the cells pooled. A participation ratio is 1 where all atoms share a mode's energy equally.", "known_error": "They weren't checked against measurements. In four cells of various glasses, VASP's wavenumbers agreed within about 5 cm⁻¹ (root mean square). So small a cell describes the lowest band poorly, and overstates a localised mode's participation ratio.", "columns": ["per cent of the modes", "their mean diffusivity in mm²/s", "per cent of the conductivity at 300 K", "their mean participation ratio at Γ", "per cent of the infrared intensity at Γ, by the Born charges of cells 1, 2, 3, 4 and 6"], "by_wavenumber_per_cm": {"0 to 20": [3.4, 0.415, 14.1, 0.38, 0.6], "20 to 40": [11.1, 0.257, 28.5, 0.43, 2.9], "40 to 60": [13.2, 0.181, 23.9, 0.43, 4.7], "60 to 80": [12.8, 0.129, 16.4, 0.42, 5.9], "80 to 100": [10.5, 0.081, 8.4, 0.36, 7.5], "100 to 120": [6.6, 0.047, 3.0, 0.25, 5.5], "120 to 140": [3.6, 0.021, 0.8, 0.12, 6.0], "140 to 160": [3.6, 0.012, 0.4, 0.08, 6.7], "160 to 180": [5.9, 0.015, 0.9, 0.09, 7.9], "180 to 200": [6.2, 0.014, 0.8, 0.09, 8.5], "200 to 220": [7.2, 0.017, 1.1, 0.1, 11.6], "220 to 240": [5.8, 0.014, 0.7, 0.09, 14.8], "240 to 260": [5.5, 0.015, 0.7, 0.09, 8.0], "260 to 280": [2.9, 0.008, 0.2, 0.07, 5.7], "280 to 300": [1.5, 0.005, 0.1, 0.04, 3.2], "300 to 320": [0.1, 0.001, 0.0, 0.04, 0.5]}}, "dielectric_response": {"method": "Perturbation theory in r²SCAN+rVV10 by our DFT code, on one shifted k-point, with the ions' part from the harmonic modes at Γ. One soft mode can dominate that part in a cell, so these are medians over cells 1, 2, 3, 4 and 6.", "known_error": "These weren't checked against measurements, and defect levels in a quenched cell's gap can inflate them. In 99 chalcogenide cells the electronic constant was a median 6% above that of a method in VASP, and the static one 9%. In cells 1, 2, 3, 4 and 6, the program warned that the k-points may be too few for this response.", "electronic_dielectric_constant": 12.9, "static_dielectric_constant": 19.7, "mean_born_charges_e": {"As": 1.17, "Ge": 2.36, "Se": -1.43, "Te": -0.35}}, "run_times": ["r²SCAN+rVV10 relaxation, perturbation theory with a field and Allen–Feldman sums in our DFT code, 5 runs (100 atoms): 1,067 to 2,932 s each on 16 vCPUs (AMD EPYC).", "r²SCAN+rVV10 relaxation, perturbation theory and Allen–Feldman sums in our DFT code (100 atoms): 1,226 s on 16 vCPUs (AMD EPYC)."]}